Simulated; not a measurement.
{"formula": "Ba3Al(BO3)3", "space_group": "R-3", "property": "relaxed structure and formation energy", "method": {"name": "r²SCAN", "program": "dft", "known_error": "On oxides and halides in our tests, it missed measured formation enthalpies by 0.07 eV per atom and volumes by 1% on average. Its competing phases and elements may have used any of our builds. Put on one zero, their energies agreed within 0.13 meV per atom in nine of ten, but about one magnetic run in fifty ended in another state."}, "notes": ["A learned potential took the relaxation's first steps, and DFT finished it. No distortion of lower symmetry was looked for, except any that an order of spins or orbitals brings, so the crystal may be unstable against one.", "The hull is built from a list of measured and predicted phases of these elements, in the same method. Most of those were relaxed by a learned potential and then loosely by DFT, which in a few left the potential's cell as it was.", "A label such as Al1 counts that element's sites, in the structure's order.", "The formation energy is relative to bcc Ba, fcc Al, α-rhombohedral B and O₂ molecules.", "Our list of phases has no other structure of this formula, so none was compared.", "The gap in r²SCAN is typically 20 to 30% too narrow, by our tests."], "values": {"formation_energy_eV_per_atom": -3.036, "energy_above_hull_meV_per_atom": 2, "cohesive_energy_eV_per_atom": 6.4, "band_gap_eV": 5.27, "gap_is_direct": false, "least_direct_gap_eV": 5.4, "density_g_per_cm3": 4.96, "volume_Å3_per_atom": 12.88, "magnetic_order": "none", "dimensions_of_bonding": 3, "is_polar": false, "nearest_neighbours_Å": {"B–O": 1.38, "Al–O": 1.91, "Ba–O": 2.72}, "neighbours": {"Ba": "9 O at 2.72 to 2.96 Å [1 more O at 3.60 Å]", "Al1": "6 O at 1.96 Å [AlO₆ octahedron]", "Al2": "6 O at 1.91 Å [AlO₆ octahedron]", "B": "3 O (1 at 1.38 and 2 at 1.39 Å)", "O1": "1 B at 1.38 Å and 4 Ba at 2.72 to 2.84 Å", "O2": "1 B at 1.39 Å, 1 Al at 1.96 Å (B–O–Al 116°) and 2 Ba at 2.72 and 2.96 Å", "O3": "1 B at 1.39 Å, 1 Al at 1.91 Å (B–O–Al 138°) and 3 Ba (1 at 2.79, 1 at 2.83 and 1 at 2.90 Å)"}, "shortest_distances_of_other_pairs_Å": {"Ba–B": 3.0, "Ba–Al": 3.49, "Ba–Ba": 3.86}, "lowest_mixture_of_other_formulas": [{"formula": "BaB2O4", "space_group": "P2_1/c", "share_of_atoms": 0.438, "formation_energy_eV_per_atom": -2.903, "structure_is_from": "our own calculations"}, {"formula": "Ba3(BO3)2", "space_group": "C2/c", "share_of_atoms": 0.344, "formation_energy_eV_per_atom": -3.026, "structure_is_from": "our own calculations"}, {"formula": "BaAl2O4", "space_group": "P6_3", "share_of_atoms": 0.219, "formation_energy_eV_per_atom": -3.326, "structure_is_from": "the Materials Project"}], "energy_above_that_mixture_meV_per_atom": 2}, "structure": {"cell": {"a": 12.593, "c": 9.005}, "sites": [["Ba", "18f", 0.0377, 0.4717, 0.3012], ["Al", "3a", 0, 0, 0], ["Al", "3b", 0, 0, 0.5], ["B", "18f", 0.051, 0.173, 0.2333], ["O", "18f", 0.0153, 0.2562, 0.1935], ["O", "18f", 0.0268, 0.8914, 0.1315], ["O", "18f", 0.044, 0.1422, 0.3821]], "relaxed_in": "r²SCAN", "before_relaxation": {"source": "a guess, made by putting other elements into another crystal's structure, and relaxing or resizing it with learned potentials", "space_group": "R-3", "cell": {"a": 12.581, "c": 9.003}, "sites": [["Ba", "18f", 0.0378, 0.4718, 0.3019], ["Al", "3a", 0, 0, 0], ["Al", "3b", 0, 0, 0.5], ["B", "18f", 0.0515, 0.1734, 0.2332], ["O", "18f", 0.0157, 0.2568, 0.1939], ["O", "18f", 0.0271, 0.8911, 0.1309], ["O", "18f", 0.0447, 0.1424, 0.3819]]}}, "notes_on_the_results": {"notes": ["Through its 9 O, Ba shares faces with 2 Ba and 1 Al, edges with 5 Ba and 3 B, and corners with 4 Ba, 2 Al and 3 B. Through its 6 O, Al1 shares corners with 12 Ba and 6 B. Through its 6 O, Al2 shares faces with 6 Ba, and corners with 6 B. Through its 3 O, B shares edges with 3 Ba, and corners with 3 Ba and 2 Al.", "The BaB₂O₄ in the mixture lies 8 meV per atom below a measured form, which is in space group R3c (COD 2015570).", "The relaxed crystal is itself among the listed phases, one built by analogy with a form of Ba₃InB₃O₉.", "No moments survive from a start with parallel spins.", "The band gap is indirect, from the zone-boundary point k = (0, 1, 0.5) to Γ. The least direct gap lies at Γ. Here k is in the reciprocal axes of the conventional cell."]}, "run_times": {"relaxation_and_ground_state": ["The learned potential PET-MAD, first guess at the structure, which DFT may not use (32 atoms): 18 s on 4 vCPUs (Intel Xeon).", "r²SCAN single point, 2 runs (32 atoms): 10 s (100 k-points) and 14 s (3×3×3 k-mesh, spin-polarised) on 16 vCPUs (AMD EPYC).", "r²SCAN relaxation (32 atoms, 3×3×3 k-mesh, 5 steps): 10 s on 16 vCPUs (AMD EPYC).", "r²SCAN single point with band energies (32 atoms, 3×3×3 k-mesh, bands at 50 k-points): 14 s on 16 vCPUs (AMD EPYC).", "r²SCAN single point with band energies (32 atoms, 3×3×3 k-mesh, bands at 7 k-points): 15 s on 4 vCPUs (AMD EPYC).", "Together these used 15 vCPU-minutes."]}}